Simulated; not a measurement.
{"material": "amorphous Nb₅₉Ti₄₁ oxide", "family": "optical oxide films and glasses", "design": {"base": "Ti", "second": "Nb", "second_percent": 59, "third": null, "third_percent": 0, "fourth": null, "fourth_percent": 0}, "nominal_atomic_percent": {"Nb": 17.91, "O": 69.65, "Ti": 12.44}, "method": "One cell of this glass, which learned potentials quenched from the melt and DFT then relaxed. One cell's values scatter about the glass's. Springs kept the hot anions from pairing. So fast a quench leaves more disorder than a real glass has, and the composition may really crystallise or unmix. VASP then calculated the cells in r²SCAN+rVV10 at one k-point, without spin. A cell counts as relaxed if no force is over 0.15 eV/Å. A learned potential proposes how the ions follow a strain or a field, and directions in which it slides are pinned. That can leave one cell's modulus a fifth too high. The moduli are Voigt's averages, an upper bound. Neighbours are counted within 1.32 times the cation's usual distance to its three nearest anions, and their means are over the cations. The mean bond length averages each kind of bond's median. The formation energy is from the elements' crystals and molecules, whose runs had their own cutoff and k-meshes, with no correction. The electrons' responses are plain r²SCAN's. The spectrum is of independent electrons on a finer mesh, with the empty bands raised by HSE06's shift. Tauc's line is fitted where α is 30,000 to 200,000 per cm, and no gap is given where it ends well below the cells' lowest transitions. The index is at 633 nm, from ε∞ in a finite field, with that spectrum's dispersion.", "check_against_measurements": {"summary": "Against measurements on dense films and bulk glasses of oxides and oxynitrides, this method's mean error, and its root-mean-square error in a change, were: density 1% low and 5% (45 cases); Young's modulus 18% low and 21% (29 cases); index 1% high and 3% (34 cases); dielectric constant κ 3% low and 37% (76 cases); Tauc gap 13% low and 23% (31 cases, and 1 with no value). Over amorphous materials of all sorts, they were 1% high and 2% for 50 bond lengths, and 1% high and 13% for 53 coordination numbers. No formation energy or thermal conductivity was compared.", "properties": {"density": {"bar": "met", "least_change_taken_as_resolved": "12%"}, "Young's modulus": {"bar": "missed, with an error in a change of 21% (23% among films), against a bar of 11% and 64% for predicting no change", "least_change_taken_as_resolved": "26%"}, "refractive index": {"bar": "missed, with an error in a change of 4.1% among films, against a bar of 3.5% and 19% for predicting no change", "least_change_taken_as_resolved": "7%"}, "dielectric constant κ": {"bar": "missed, with an error in a change of 37% (45% among films), against a bar of 15% and 90% for predicting no change", "least_change_taken_as_resolved": "57%"}, "Tauc gap": {"bar": "missed, with an error in a change of 23%, against a bar of 9% and 39% for predicting no change", "least_change_taken_as_resolved": "26%"}, "mean bond length": {"bar": "missed, with an error in a change of 2.7% among films, against a bar of 2% and 22% for predicting no change", "least_change_taken_as_resolved": "4%"}, "mean coordination number": {"bar": "missed, with an error in a change of 13% (15% among films), against a bar of 10% and 69% for predicting no change", "least_change_taken_as_resolved": "17%"}}}, "atoms_in_the_cell": {"Nb": 18, "O": 69, "Ti": 12}, "density_g_per_cm3": 4.019, "youngs_modulus_gpa": 65.186, "mean_coordination": 5.4, "mean_bond_length_angstrom": 1.92, "formation_energy_ev_per_atom": -2.984, "bulk_modulus_gpa": 57.409, "shear_modulus_gpa": 24.866, "failures": [], "structure_from_the_learned_potential": {"cubic_cell_side_angstrom": 11.152, "positions_angstrom": {"Nb": [[1.942, 2.782, 4.839], [5.896, 6.206, 6.719], [5.779, 8.298, 2.637], [7.69, 5.236, 1.677], [0.301, 9.129, 7.652], [5.217, 9.849, 7.118], [3.271, 4.847, 8.058], [4.202, 10.761, 3.785], [8.669, 7.219, 4.78], [10.481, 2.883, 2.465], [8.003, 7.319, 9.753], [7.703, 2.531, 5.404], [5.011, 4.705, 3.528], [6.543, 4.161, 9.384], [9.387, 10.638, 1.272], [0.743, 9.497, 0.157], [1.001, 1.346, 9.729], [3.1, 8.383, 9.749]], "O": [[1.485, 1.955, 0.46], [10.734, 0.086, 10.325], [5.525, 8.056, 7.303], [0.264, 2.046, 8.104], [8.104, 6.558, 0.291], [1.235, 9.648, 6.112], [0.42, 7.28, 7.33], [8.451, 6.314, 3.064], [4.071, 8.844, 3.113], [8.095, 0.89, 4.503], [8.944, 3.961, 1.494], [5.514, 5.972, 4.869], [10.104, 4.617, 7.623], [3.082, 6.717, 9.202], [9.175, 9.014, 5.002], [8.302, 3.772, 9.318], [4.411, 4.481, 9.513], [2.153, 8.288, 0.393], [5.838, 10.684, 8.76], [6.505, 4.023, 2.608], [4.062, 1.349, 4.684], [1.004, 8.724, 9.397], [3.372, 9.502, 8.162], [6.557, 1.814, 6.682], [5.911, 6.504, 2.308], [8.116, 4.455, 5.39], [1.013, 2.259, 3.323], [9.879, 9.144, 11.103], [10.882, 2.952, 10.182], [3.399, 3.913, 4.233], [1.767, 1.204, 5.865], [8.82, 1.119, 8.808], [3.205, 0.236, 2.299], [9.227, 2.558, 6.587], [0.039, 5.779, 10.297], [6.407, 9.146, 1.118], [3.984, 5.042, 1.978], [3.925, 6.092, 6.869], [0.681, 3.889, 5.51], [4.157, 2.546, 0.849], [2.952, 1.672, 9.529], [6.241, 4.608, 0.072], [6.001, 4.466, 7.41], [8.504, 10.036, 2.69], [2.434, 4.514, 10.999], [7.664, 6.926, 6.305], [9.467, 7.012, 8.797], [6.697, 6.25, 8.919], [6.958, 8.361, 4.095], [7.595, 9.145, 9.557], [10.157, 6.159, 5.206], [9.705, 3.191, 4.072], [0.127, 10.187, 1.773], [1.468, 4.798, 8.259], [4.794, 0.202, 10.907], [7.966, 11.01, 11.112], [9.795, 1.309, 1.71], [6.684, 10.228, 6.04], [5.872, 2.359, 9.309], [0.297, 4.321, 1.728], [4.207, 0.723, 7.297], [5.861, 3.208, 4.807], [1.237, 10.98, 8.227], [2.054, 10.806, 10.791], [5.969, 10.653, 3.438], [9.753, 9.786, 7.955], [3.493, 3.304, 6.853], [4.871, 8.659, 10.331], [3.885, 10.021, 5.599]], "Ti": [[4.684, 1.052, 9.171], [0.676, 4.3, 11.103], [6.105, 10.019, 10.665], [9.054, 10.669, 9.484], [4.829, 2.269, 6.088], [7.766, 10.222, 4.493], [11.078, 5.925, 8.476], [4.146, 4.253, 0.35], [3.089, 1.07, 0.669], [2.371, 10.931, 6.814], [9.947, 4.392, 5.744], [9.748, 2.707, 8.423]]}}, "structure_relaxed_by_dft": {"cubic_cell_side_angstrom": 11.146, "positions_angstrom": {"Nb": [[1.958, 2.773, 4.826], [5.9, 6.212, 6.735], [5.791, 8.289, 2.655], [7.677, 5.237, 1.676], [0.282, 9.138, 7.624], [5.234, 9.853, 7.126], [3.257, 4.85, 8.079], [4.195, 10.735, 3.801], [8.678, 7.206, 4.778], [10.493, 2.887, 2.425], [8.01, 7.328, 9.745], [7.715, 2.53, 5.374], [5.022, 4.71, 3.545], [6.548, 4.166, 9.382], [9.347, 10.643, 1.266], [0.687, 9.467, 0.136], [0.985, 1.343, 9.751], [3.081, 8.393, 9.749]], "O": [[1.464, 1.91, 0.466], [10.711, 0.075, 10.345], [5.534, 8.053, 7.331], [0.277, 2.086, 8.118], [8.108, 6.55, 0.281], [1.259, 9.66, 6.112], [0.434, 7.291, 7.274], [8.444, 6.316, 3.064], [4.082, 8.818, 3.147], [8.109, 0.876, 4.489], [8.947, 3.962, 1.5], [5.532, 5.991, 4.871], [10.1, 4.632, 7.595], [3.07, 6.722, 9.196], [9.197, 9.007, 5.018], [8.314, 3.789, 9.32], [4.425, 4.475, 9.515], [2.11, 8.268, 0.37], [5.836, 10.698, 8.775], [6.507, 4.009, 2.62], [4.073, 1.344, 4.678], [0.972, 8.711, 9.367], [3.364, 9.534, 8.171], [6.561, 1.799, 6.65], [5.918, 6.493, 2.307], [8.133, 4.441, 5.32], [1.039, 2.27, 3.305], [9.809, 9.142, 11.05], [10.873, 2.961, 10.207], [3.415, 3.911, 4.264], [1.79, 1.213, 5.877], [8.827, 1.139, 8.817], [3.195, 0.211, 2.311], [9.212, 2.56, 6.584], [0.034, 5.845, 10.273], [6.405, 9.123, 1.117], [3.986, 5.022, 1.988], [3.929, 6.071, 6.872], [0.701, 3.883, 5.511], [4.133, 2.524, 0.839], [2.929, 1.656, 9.513], [6.24, 4.602, 0.083], [6.039, 4.456, 7.403], [8.47, 10.002, 2.677], [2.428, 4.477, 10.965], [7.683, 6.883, 6.31], [9.46, 7.043, 8.751], [6.694, 6.251, 8.934], [6.975, 8.344, 4.113], [7.56, 9.141, 9.548], [10.171, 6.148, 5.197], [9.747, 3.174, 4.054], [0.083, 10.135, 1.762], [1.45, 4.806, 8.266], [4.768, 0.196, 10.913], [7.926, 11.018, 11.104], [9.786, 1.302, 1.698], [6.695, 10.216, 6.049], [5.864, 2.363, 9.298], [0.315, 4.335, 1.705], [4.217, 0.725, 7.302], [5.861, 3.23, 4.819], [1.201, 10.971, 8.229], [2.045, 10.768, 10.78], [5.961, 10.628, 3.444], [9.722, 9.787, 7.951], [3.505, 3.304, 6.893], [4.855, 8.655, 10.329], [3.907, 10.017, 5.619]], "Ti": [[4.673, 1.06, 9.176], [0.657, 4.355, 11.061], [6.09, 10.011, 10.67], [9.033, 10.665, 9.472], [4.835, 2.282, 6.087], [7.793, 10.205, 4.501], [11.069, 5.957, 8.435], [4.143, 4.235, 0.361], [3.083, 1.021, 0.678], [2.377, 10.943, 6.845], [9.969, 4.384, 5.707], [9.744, 2.729, 8.413]]}}, "run_times": ["melt and quench on the learned potential PET-MAD-S 1.6 (with VASP's single points, to correct its pressure), 6 runs (99 to 102 atoms): 5,474 to 8,962 s each on 4 vCPUs (AMD EPYC).", "r²SCAN+rVV10 relaxation in VASP, 6 runs (99 to 102 atoms): 415 to 2,727 s each on 16 vCPUs (AMD EPYC, Intel Xeon).", "r²SCAN response to a field in VASP, 4 runs (99 to 102 atoms): 1,986 to 4,565 s each on 16 vCPUs (AMD EPYC, Intel Xeon).", "r²SCAN+rVV10 force constants in VASP, 4 runs (99 to 102 atoms): 733 to 2,877 s each on 16 vCPUs (AMD EPYC, Intel Xeon).", "r²SCAN+rVV10 elastic constants in VASP, 6 runs (99 to 102 atoms): 1,219 to 2,781 s each on 16 vCPUs (AMD EPYC, Intel Xeon).", "HSE06 levels in VASP, 4 runs (99 to 102 atoms): 202 to 383 s each on 16 vCPUs (AMD EPYC, Intel Xeon).", "r²SCAN optical spectrum in VASP, 4 runs (99 to 102 atoms): 612 to 1,325 s each on 16 vCPUs (AMD EPYC, Intel Xeon)."]}